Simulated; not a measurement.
{"formula": "CrTiF6", "space_group": "P-1", "property": "magnetic ordering temperature, exchange couplings and magnons", "method": {"name": "r²SCAN+U (U = 1 eV on Cr and 1.4 eV on Ti) fit to collinear orders' energies, with a classical Monte Carlo", "program": "The DFT code and UppASD 6.0.2", "known_error": "On oxides and fluorides with a U it was mostly too low, and came within a quarter of the measured ordering temperature for 7 of 9 in our first test but only 1 of 11 in a second, where it gave 0.1 to 2 times the measured one, and it was far too high for a ferromagnetic iodide."}, "notes": ["The couplings are from the energies of collinear orders, with the relaxed crystal held. 24 runs were made, in cells of up to 32 atoms. The k-meshes have 27 to 54 points.", "The magnons are from linear spin-wave theory without anisotropy.", "The Curie–Weiss temperature is much rougher than an ordering temperature, and can have the wrong sign where couplings compete.", "A coupling's neighbours are the number of such pairs that an atom of its first site has, on average.", "With a U the couplings and magnons may still be too strong. Classical spins order too low, which can hide that in the temperature.", "The remaining notes are on the crystal's structure and ground state.", "In our tests on five chlorides and bromides, the gap in r²SCAN with a U was up to 1.5 eV too narrow. We have tested no fluoride, whose gap may be several eV too narrow.", "r²SCAN+U can choose the wrong magnetic order, or give one to a crystal that really has none.", "With a U, an order of the d orbitals can distort a crystal far more than it really does."], "caution": "Some of these results are doubtful; see the notes after them.", "values": {"neel_temperature_K": 36, "mean_field_temperature_K": 56, "curie_weiss_temperature_K": 23, "model_keeps_the_order": true, "magnon_bandwidth_meV": 36, "fastest_magnon_speed_km_per_s": 2.4, "slowest_magnon_speed_km_per_s": 1.1, "mean_spins_with_what_they_induce_μB": {"Cr": 3.0, "Ti": 1.0}, "chief_couplings": [{"pair": "Cr–Ti", "distance_Å": 3.68, "neighbours": 2, "spins": "parallel", "J_meV": 4.6}, {"pair": "Cr–Ti", "distance_Å": 3.68, "neighbours": 2, "spins": "parallel", "J_meV": 1.6}, {"pair": "Cr–Ti", "distance_Å": 3.71, "neighbours": 2, "spins": "opposed", "J_meV": -0.88}, {"pair": "Cr–Cr", "distance_Å": 5.46, "neighbours": 2, "spins": "opposed", "J_meV": -0.22}]}, "structure": {"cell": {"a": 4.994, "b": 5.044, "c": 5.373, "alpha": 90.02, "beta": 117.6, "gamma": 119.23}, "sites": [["Cr", "1a", 0, 0, 0], ["Ti", "1g", 0, 0.5, 0.5], ["F", "2i", 0.1145, 0.873, 0.7461], ["F", "2i", 0.125, 0.7521, 0.241], ["F", "2i", 0.4903, 0.3572, 0.2376]], "relaxed_in": "r²SCAN+U (U = 1 eV on Cr and 1.4 eV on Ti)", "starting_structure": "a calculated one from the Open Quantum Materials Database"}, "ground_state": {"method": "r²SCAN+U", "program": "dft", "energy_above_hull_meV_per_atom": 0, "magnetic_order": "antiferromagnetic"}, "notes_on_the_results": {"notes": ["They are fitted to E = −Σ J e·e over pairs of unit vectors, so a positive J favours parallel spins. There are 16 couplings, out to 6.2 Å, which take in those of longer bonds. Of the couplings, 12 are too small to tell from none, and taken as none. The fit misses the energies by 0.20 meV per spin, where those energies span 14 meV per spin. With only 7 of the couplings it misses by 0.21, so the others may be standing in for something else, and the results are rough.", "All of one atom's couplings add up to: Cr +14.6, Ti +14.2 meV. In such a sum each counts as positive where it favours this order. In the model, parallel spins lie 2.0 meV per spin above this order, with the structure held.", "In the model this order is stable against every small turn, so no spiral, canting or other order lies lower.", "With the same couplings, quantum spins that all had one S would have mean-field and Curie–Weiss temperatures (S + 1)/S times as large as these classical ones. But the model's moments differ in size, and if the real spins do too, no such factor holds.", "The remaining notes are on the crystal's structure and ground state.", "The crystal's relaxation began in space group R-3 with 8 atoms in the primitive cell, and didn't keep that symmetry."]}, "run_times": {"this_property": ["r²SCAN+U single point, 24 runs (spin-polarised): from 5 s (16 atoms, 54 k-points) to 31 s (32 atoms, 30 k-points) on 16 vCPUs, summing to 6.7 min.", "UppASD, classical Heisenberg Monte Carlo temperature scan with the model's ground state and spin waves (4 spins and 14 couplings per cell, supercells of some thousands of spins): 30 s on 16 vCPUs (AMD EPYC).", "Together these used 1.9 vCPU-hours."]}}